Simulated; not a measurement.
{"formula": "ZrVIr", "space_group": "Imma", "property": "optical response and colour of a metal", "method": {"name": "r²SCAN", "program": "dft", "known_error": "In our tests on 21 metals, its reflectance near 633 nm missed the measured one by 4 percentage points in the median, but by 19 to 28 in copper, TiN and AuAl₂, and in an earlier test by 38 in VN."}, "notes": ["The spectrum is that of independent particles, without local fields or spin–orbit coupling. The free electrons' damping isn't calculated, but taken as 0.1 eV. The transitions between bands are smeared by 0.1 eV, and their lifetimes, which would smooth peaks and dips, are left out.", "A reflectance is a flat surface's at normal incidence, and the colour is that of its mirror reflection in daylight. They and ε are means over polarisations. The film is free-standing and has that mean ε, and the sunlight is AM1.5G. The sphere is far smaller than the wavelength, and a value for a range is a mean over photon energy.", "The lowest plasmon is taken as the first energy at which ε₁ rises through zero with an ε₂ under 2, or under 5 if that zero is sharp. The strongest peak of energy loss can lie far higher. Over 8 eV ε₁ often grazes zero, so the plasmon can be many eV wide, and another zero could have counted. Its energy hasn't been tested against measurement."], "values": {"unscreened_plasma_energy_of_free_electrons_eV": 4.0, "least_unscreened_plasma_energy_over_polarisations_eV": 3.55, "polarisation_of_plasmon_and_onset": "along a", "lowest_plasmon_eV": 12.93, "interband_onset_eV": null, "reflectance_percent": {"450 nm": 57, "550 nm": 57, "633 nm": 60, "650 nm": 59}, "permittivity_at_633_nm": {"ε1": 3.6, "ε2": 31}, "interband_ε2": {"0.5 eV": 60, "0.75 eV": 45, "1 eV": 37, "1.25 eV": 35, "1.5 eV": 36, "2 eV": 30, "3 eV": 20, "5 eV": 13}, "colour_CIELAB": {"L*": 80, "a*": 2, "b*": 0, "C*": 2}, "sunlight_absorbed_by_an_opaque_piece_percent": 40, "daylight_through_a_10_nm_film_percent": 16, "width_of_hyperbolic_range_eV": 0.0, "absorption_of_a_small_sphere_in_water_um2_per_um3": {"400 to 700 nm": 10, "700 to 1350 nm": 3.7}, "mean_interband_ε2_from_800_to_2500_nm": 41}, "structure": {"cell": {"a": 4.991, "b": 5.457, "c": 7.23}, "sites": [["Zr", "4e", 0, 0.25, 0.6231], ["V", "4c", 0.25, 0.25, 0.25], ["Ir", "4a", 0, 0, 0]], "relaxed_in": "r²SCAN", "starting_structure": "a calculated one from the Alexandria database"}, "ground_state": {"method": "r²SCAN", "program": "dft", "energy_above_hull_meV_per_atom": 0, "magnetic_order": "none"}, "notes_on_the_results": {"notes": ["The free electrons' plasma energy is 4.00 eV (4.4 along a, 3.5 along b and 4.0 along c). The plasmon is given for light polarised along a, where the crystal conducts best. That polarisation's ε₁ first rises through zero at 1.02 eV, but with an ε₂ of 34 that is too damped to count as a plasmon. The lowest zero that is sharp, or has little loss, is the plasmon at 12.93 eV.", "For light polarised along a, the ε₂ of the transitions between bands is already over 1 at 0.3 eV, the lowest energy that is looked at, so no onset is given. A clear window, in which it stays under 1 just above the plasmon, is looked for only where the plasmon lies under 5 eV.", "At 633 nm, by axis, ε is −4.9 + 29i along a, 10 + 33i along b and 5.7 + 31i along c. Depending on the polarisation, it reflects 63% along a, 58% along b and 58% along c, a contrast of 5 points.", "The absorption of a small sphere of it in water has no strong, clear peak between 0.5 and 5 eV, but rises to 41 μm² per μm³ by 5 eV. The sphere's plasmon needs ε₁ near −3.5 and a small ε₂.", "From 1.49 eV to 2.89 eV, ε₁ is negative for one polarisation and positive for another, and that is the widest of several such stretches. But to count as hyperbolic it has to be larger in size than ε₂ in both, and no such range is 0.05 eV wide. Within that stretch it comes nearest at 2.06 eV, where ε is −4.7 + 27i along a, 5.8 + 33i along b and 3.1 + 29i along c."]}, "run_times": {"this_property": ["r²SCAN single point with independent-particle optics (6 atoms, 576 k-points, 60 empty bands, k·p interpolation between the k-points): 14 min on 4 vCPUs (AMD EPYC)."]}}